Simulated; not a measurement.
{"formula": "IrAs2", "space_group": "P2_1/c", "property": "the paramagnet's gap, local moments and mass enhancement, from its d electrons' repulsion", "method": {"name": "DFT+DMFT, starting from the crystal as relaxed in r²SCAN", "program": "w2dynamics 1.1.5; Quantum ESPRESSO 7.5; TRIQS 4.0.2", "settings": {"double_counting": "fixed", "kelvin": 600, "anion_u": true}, "run_in": "r²SCAN+DMFT at 600 K with a fixed double counting", "by_quantity": ["band gap: r²SCAN+DMFT at 600 K with a fixed double counting, paramagnetic"], "in_general": "Dynamical mean-field theory solves open d shells' density–density repulsion by quantum Monte Carlo, without magnetic order, spin–orbit coupling or correlations between atoms. It starts from DFT, with a fixed U lowering anions' p levels. U is from linear response (±0.5 eV), and J 70% of the atom's. Gaps are mostly within 1 eV of measurement (Fe₂O₃'s is nearly doubled), γ within about threefold. Some Mott insulators stay metallic. Its bands are r²SCAN's, or PBEsol's if that loop fails, lets a d count run away or loses a high spin. In our tests its gaps on r²SCAN's and PBEsol's bands differed by up to about 0.8 eV, either way. On r²SCAN's its γ was lower in 9 of 10 metals, typically by 15%, and so further below measurement in 8. On r²SCAN's bands over a third of the high-spin oxides of Mn, Fe and Co didn't settle, and so got no values. On PBEsol's, the fluoride MnF₂'s gap is 2 to 4 eV too narrow. Quantum ESPRESSO gives the bands and U. TRIQS gives the orbitals and lattice sums, and w2dynamics the Monte Carlo, which TRIQS repeats. Our own scripts run the loop, fit the self-energy, and derive gaps, masses and γ.", "caveats": ["A broad band may give none, though it holds many states. The gap is found from a self-energy that is continued from imaginary frequencies, so gaps that differ by under about 0.4 eV may differ only by noise.", "Hund's coupling, the double counting and the use of a U on anions were chosen here to suit measured gaps, masses and heat capacities, perhaps including this crystal's."]}, "values": {"paramagnet's_state_by_DMFT_(insulator_semimetal_bad_metal_damped_metal_or_Fermi_liquid)": "insulator", "paramagnet's_gap_by_DMFT_in_eV": 0.9, "magnetic_ions'_share_of_the_states_at_the_poorer_edge_of_the_gap_by_DMFT_taken_as_0_if_there_is_no_gap_or_a_wide_band_sets_it_in_%": 0, "mass_enhancement_by_DMFT": null, "electronic_heat_capacity_coefficient_γ_by_DMFT_per_formula_unit_in_mJ/(mol_K²)": null, "paramagnet's_largest_lasting_local_moment_along_one_axis_by_DMFT_in_μB": 0, "largest_instantaneous_local_moment_along_one_axis_by_DMFT_in_μB": 1.28}, "structure": {"cell": {"a": 6.09, "b": 6.097, "c": 6.189, "beta": 112.89}, "sites": [["Ir", "4e", 0.2275, 0.0004, 0.2085], ["As", "4e", 0.1616, 0.1291, 0.8161], ["As", "4e", 0.3456, 0.6256, 0.1265]], "relaxed_in": "r²SCAN", "starting_structure": "a measured one from the Crystallography Open Database"}, "notes_on_the_results": {"notes": ["DFT+DMFT of the paramagnet at 600 K, by w2dynamics and TRIQS on Quantum ESPRESSO's r²SCAN bands without spin (with a GGA's pseudopotentials). The p levels are lowered by a fixed U, from linear response in other compounds: 2 eV on As. The d shells have U from linear response in PBEsol and J at 70% of the free atom's: 4.4 and 0.60 eV for Ir. Spin–orbit coupling is left out, though in Ir it can decide the state. The double counting is fixed at the bands' own d counts, which holds the shells near those, in place of the density's feedback.", "The paramagnet is an insulator, with a gap of 0.9 eV, where the bands have a gap of 0.9 eV. In their nearest 0.5 eV, the main bodies of states are 26% Ir d on the filled side and 45% Ir d on the empty one. They begin 0.4 eV further apart than the gap's edges, so the few states that set it may be of another kind.", "Ir's d shell holds 7.99 electrons with its share of the bonds (7.93 in the bands), and that number fluctuates by ±0.94. Electrons in each orbital: eg 1.31; eg 1.30; t₂g 1.68; t₂g 1.85; t₂g 1.86.", "Ir's moment is 1.28 μB at any instant, as a root mean square along one axis, and 0.00 μB of that lasts rather than being screened. Its d states peak at about −2.8 and +2.3 eV from the middle of the gap. Peaks that lie over 1 eV away are rough, and may merge. A broad band may give none, though it holds many states. The gap is found from a self-energy that is continued from imaginary frequencies, so gaps that differ by under about 0.4 eV may differ only by noise."], "on_the_method": {"caveats": ["In their nearest 0.5 eV, the main bodies of states are 26% Ir d on the filled side and 45% Ir d on the empty one. They begin 0.4 eV further apart than the gap's edges, so the few states that set it may be of another kind."]}}, "run_times": {"this_calculation": ["Quantum ESPRESSO, DFPT@PBEsol linear-response Hubbard U with its ground state (12 atoms, 1 perturbed atom, coarse k- and q-meshes): 2.3 min on 16 vCPUs (AMD EPYC)."]}}